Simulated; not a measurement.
{"film": "amorphous In–Zn oxide (In:Zn = 2:1)", "defect": "an added H₂ molecule", "series": "H₂ molecules in amorphous In–Zn oxide (In:Zn = 2:1), from site to site", "method": "Plane-wave PAW DFT in our DFT code, at the one k-point (¼, ¼, ¼) and at the film's own fixed lattice. r²SCAN found the structures, with the middle of a smooth cutoff at 330 eV in the searches and then at 540 eV. HSE06, DD-PBE0 and HISS are single points at those structures, at 510 eV. DD-PBE0 has 1/ε∞ = 0.246 of exact exchange, by the film's calculated ε∞, and HISS is a double range-separated hybrid. An even number of electrons was relaxed without spin, and then tested for a lower magnetic state in r²SCAN, but in the hybrids only at saddles with a narrow gap. \"HSE06, relaxed\" is no single point, but has each structure converged again in HSE06. At each charge DFT relaxed starting structures about the site, and for a full shell that stayed there a learned potential proposed more. The lowest form at the site was taken, which needn't be the lowest in the cell. Where hops were searched, it then settled, step by step, into any lower minimum that it reaches with its electrons kept, either over less than 0.2 eV or, if that minimum is no hop away, by a way no higher than its lowest hop. Values are for the settled form unless they say otherwise. Only intact H₂ was searched, and a split pair may lie lower. Its turning is treated as a harmonic vibration, which is crude in a wide void. A formation energy has the Fermi level at the conduction edge, counts O from ½O₂ and H from ½H₂ at rest, and has Kumagai and Oba's correction for a charge's images. A level (q/q′) is the Fermi level at which those charges tie. Levels are counted from the same method's conduction edge in the perfect cell, with its atoms at rest, so a negative one is in the gap and a positive one in the band. That edge is at Γ, from a 2×2×2 mesh. Electrons that spread over more than a quarter of the atoms are the band's, and give no value. Atoms' shares and charges, lengths and harmonic wavenumbers are r²SCAN's. A free energy adds the ideal gas and three modes for each atom that comes or goes, and no other change in the film's vibrations or edges. To see whether the glass itself had relaxed, each full shell's form was undone, with any missing O put back in the best of up to 25 holes. A form one hop away wasn't, and may include such a gain. It's the end of one of the lowest few hops, and others may end lower. In, Ga and Zn count as bonded to O within 2.65, 2.35 and 2.5 Å, and to H within 2.45, 2.2 and 2.25. A bond to O is broken or made if it passes that by 0.15 Å on both sides. Coordinates are in Å from the O, the vacant site, the H or the middle of two H.", "film's_making": "The film is modelled by 8 cubic, periodic and stoichiometric cells of 168 atoms, with no surface and no hydrogen of their own. A learned potential cooled each from a melt, at 30 K/ps from 1,900 to 700 K, at no pressure. Most compositions were cooled more slowly, but those like this one then tend to crystallise. r²SCAN relaxed the cells to zero pressure, though a cube keeps a shear stress of about 1 GPa, and aged them: it put a vacancy (neutral, and +2) or a proton at each O, or a hydride beside each metal atom, relaxed, undid that and relaxed again, and kept any form that was over 0.04 eV lower with no O–O or metal–metal bond. A wider search can still find lower ones. A sputtered or ALD film isn't made so, and its structure may differ.", "known_errors": "At 34 sites r²SCAN's search was repeated with twice the effort and another seed. Of their 60 forms, 49 kept their energy within 0.05 eV. Seven came out lower, by up to 0.4 eV (about 30% of r²SCAN's gap), and four higher, by up to 0.75. Forms in five compositions were relaxed again in cells eight times as large, in r²SCAN at the lower cutoff and with no new search. Some bare vacancies then gave their electrons to the band, and fell by 0.4 to 1.5 eV (30% of r²SCAN's gap or more), so the small cell can hold forms that a film wouldn't. They were all three neutral ones whose filled level lay within 0.3 eV of the conduction edge, three of 13 from there to 0.7, and seven of nine at +1 within 0.6, but none of 13 deeper forms. With electrons kept at the defect, 39 levels moved by 0.05 eV (root mean square; 4% of that gap), and 81 formation energies by 0.06, but 20 others, in which more than five atoms move over 0.5 Å, by 0.18 (15%). At the same structures, 16 r²SCAN levels differed in VASP by 0.04 eV, and 40 formation energies by 0.07 (root mean squares; 3 and 5% of the gap). From each method's conduction edge, 29 levels lay on average 0.57 eV higher in r²SCAN than in the RPA with G₀W₀'s edge, and 0.40 higher in HSE06 (19 and 14% of G₀W₀'s gap). DD-PBE0's and HISS's differed from the RPA's by 2 and 5% of it (root mean squares), though their gaps are 17% wider.", "lab_check": "We found no measured energy of H₂ in such a film, so that is unchecked. In crystalline ZnO, r²SCAN's harmonic H–H stretch was 1.4% under the one that measured lines imply.", "cell": {"atoms": "In48 Zn24 O96", "side_Å": 13.0, "film's_density_g/cm³": 6.48}, "site": "cell 2, site 106, an O that was chosen beside its cell's widest void", "cell's_gap_eV": {"r²SCAN": 0.71, "HSE06": 1.81, "DD-PBE0": 2.46, "HISS": 2.69, "HSE06, relaxed": 1.94}, "charges": [{"charge": "0", "starting_structures": "33, of which 2 went to another place or bonding", "hydrogen_is": "one H on metal and a hydroxyl", "hydrogen": [{"nearest_O_Å": 1.016, "next_O_Å": 2.77, "between_those_O_Å": 2.95, "nearest_O's_metals": "Zn at 2.10 Å (4 O), In at 2.15 Å (5 O), In at 2.23 Å (5 O)", "other_H_Å": 1.26, "Bader_charge_e": 0.55}, {"nearest_O_Å": 2.273, "its_metals": "Zn at 1.82 Å (4 O), In at 1.98 Å (5 O)", "other_H_Å": 1.26, "Bader_charge_e": -0.46}], "from_the_chosen_site_Å": 1.18, "film's_change": {"furthest_move": "O by 0.72 Å", "move_over_0.5_Å": "1 O", "bonds_made": "1 In–O"}, "atoms_within_3.5_Å_xyz": "H -0.25 -0.18 -0.55; H 0.25 0.18 0.55; O -0.56 -0.43 -1.48; Zn 2.06 -0.04 0.68; In -0.01 2.12 0.88; O 2.38 -0.19 -1.45; Zn -0.44 1.39 -2.51; O 2.08 2.01 0.34; In 1.09 -1.78 -2.13; O -1.02 2.66 -1.00; O 0.75 1.07 2.77; In -2.64 -0.92 -1.27; O -0.81 -2.73 1.51; O -3.14 -0.71 0.89; O 2.46 -1.72 1.60; O -1.80 2.15 2.02", "H's_wavenumbers_cm⁻¹": [2699, 1330, 1184, 1071, 825, 797], "formation_energy_eV": {"r²SCAN": 0.21, "HISS": -0.02, "HSE06, relaxed": 0.21}, "to_add_for_a_free_energy_eV": {"for its H, against 0.05 bar of H₂": {"100 °C": 0.72, "250 °C": 0.97, "400 °C": 1.22}}}], "notes": ["At charge 0, it settled outside the places or the bonding that were searched, and the values are for where it went.", "HSE06's relaxation of the perfect film moved an atom by 0.8 Å, so its formation energies may include a change of the film's own."], "note_on_the_runs": "A run of rough relaxations has up to four, with the time of all and the steps of the longest.", "run_times": ["rough r²SCAN relaxations of a search, in our DFT code, 11 runs (168 to 170 atoms): 47 to 673 s each on 4 vCPUs (AMD EPYC).", "relaxations with a learned potential, and not DFT (170 atoms): 7 s on one shared H100.", "rough r²SCAN relaxations of a search, in our DFT code (168 atoms): 31 s on 8 vCPUs (AMD EPYC).", "r²SCAN relaxation and single point, in our DFT code, 3 runs (168 to 170 atoms): 164 to 223 s each on 8 vCPUs (AMD EPYC).", "single points in HSE06, DD-PBE0, HISS, with the search for lower states, in our DFT code, 2 runs (168 to 170 atoms): 38 to 50 s each on one H200.", "HSE06 relaxation and single point, in our DFT code, 2 runs (168 to 170 atoms): 21 to 26 s each on one H200.", "r²SCAN force constants by finite differences, in our DFT code (170 atoms): 906 s on 8 vCPUs (Intel Xeon).", "the molecule H₂ in each method, in our DFT code (2 atoms): 141 s on 8 vCPUs (AMD EPYC).", "single points in r²SCAN, HSE06, DD-PBE0, HISS, with the search for lower states, in our DFT code (168 atoms): 145 s on one H200.", "single points in HSE06, with the search for lower states, in our DFT code (168 atoms): 40 s on one H200."]}